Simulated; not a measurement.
{"formula": "FeCo", "space_group": "Pm-3m", "property": "dilute substitutional solute", "of": {"solute": "Mn"}, "method": {"name": "r²SCAN supercell, relaxed in a fixed cell and corrected for its strain", "program": "dft", "known_error": "In pure non-magnetic metals, plain r²SCAN missed 22 measured heats of solution by 0.13 eV on average and up to 0.5, 32 changes of volume by 0.6 Å³ and up to 3.8, with transition metals' the worst, and 18 bindings with a vacancy by 0.07 eV and up to 0.2, and all three heats at saturation were 0.3 to 0.7 eV too high; no compound was checked; no magnet was checked in this functional."}, "notes": ["One atom of Mn took the place of one of Fe or Co in a ferromagnetic supercell of 64 atoms that repeats every 9.8 Å, and the atoms were relaxed in the fixed cell. Each of two unlike sites was calculated.", "No site between the atoms was calculated. Each relaxation kept its starting symmetry, so a lower form with less would have been missed. Zero-point motion and the entropy of vibrations are left out.", "The remaining notes are on the crystal's structure and ground state.", "r²SCAN can give a metal moments that are too large, or that the real one lacks, and can choose the wrong order."], "structure": {"cell": {"a": 2.838}, "sites": [["Fe", "1a", 0, 0, 0], ["Co", "1b", 0.5, 0.5, 0.5]], "relaxed_in": "r²SCAN", "starting_structure": "a measured one from the Crystallography Open Database"}, "values": {"replaces": "Fe", "heat_of_solution_from_its_element_eV": -0.63, "chemical_potential_of_the_replaced_atom_for_that_heat_from_its_element_eV": -0.43, "heat_of_solution_at_saturation_eV": -0.03, "change_of_volume_Å3_per_solute_atom": 1.1, "solute_moment_μB": 3.4}, "ground_state": {"method": "r²SCAN", "program": "dft", "energy_above_hull_meV_per_atom": 0, "magnetic_order": "ferromagnetic"}, "notes_on_the_results": {"notes": ["Its heat of solution on Fe is −0.63 eV, counted from antiferromagnetic δ-Mn (space group Im-3m, lower in r²SCAN than its usual form), so dissolving it gives off heat. That is for the growth of the host that favours the solute most, with a chemical potential, counted from the element at 0 K, of −0.43 eV for Fe, in equilibrium with solid Fe₃Co₄ from Alexandria. It would be 0.46 eV on Co, in the growth that favours each. At saturation the heat on Fe is −0.03 eV, with chemical potentials, counted from the elements at 0 K, of −0.28 eV for Mn and −0.11 eV for Fe, in equilibrium with solid MnFe₅Co₆ from Alexandria. With little or no cost even then, it may dissolve far beyond the dilute limit, or form a compound that isn't listed.", "Relaxing moves the nearest atoms: 8 Co by 0.03 Å outwards on average; 6 Fe by 0.01 Å inwards on average. By the cell's stress and the host's bulk modulus, each atom of Mn would swell the crystal by 1.1 Å³, or 10% of a mean atom's volume. The Mn has a moment of 3.44 μB, along the host's. It leaves the crystal's net moment as it is."]}, "run_times": {"this_property": ["Choice of a supercell: 4 s on 16 vCPUs (AMD EPYC).", "r²SCAN single point, 3 runs (2 atoms, 6,912 k-points, spin-polarised): 5 to 9 s each on 4 vCPUs (AMD EPYC), summing to 22 s.", "r²SCAN single point, 6 runs (64 atoms, spin-polarised): from 29 s (3×3×3 k-mesh) to 2.0 min (6×6×6 k-mesh) on 16 vCPUs (AMD EPYC), summing to 5.5 min.", "r²SCAN relaxation in a fixed cell, 4 runs (64 atoms, 3×3×3 k-mesh, spin-polarised): from 32 s (3 steps) to 56 s (4 steps) on 16 vCPUs (AMD EPYC), summing to 2.8 min.", "Together these used 2.3 vCPU-hours.", "Its runs, timed or not, include those on the perfect crystal, but not any shared ones behind its elements' energies and its competing phases."]}}